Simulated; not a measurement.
{"formula": "CoPd6Cu3", "space_group": "P2_1/m", "property": "relaxed structure and formation energy", "method": {"name": "r²SCAN", "program": "dft", "known_error": "On magnetic metals in our tests, it missed measured formation enthalpies by 0.08 eV per atom and volumes by 2% on average. Its competing phases and elements may have used any of our builds. Put on one zero, their energies agreed within 0.13 meV per atom in nine of ten, but about one magnetic run in fifty ended in another state."}, "notes": ["A learned potential took the relaxation's first steps, and DFT finished it. No distortion of lower symmetry was looked for, except any that an order of spins or orbitals brings, so the crystal may be unstable against one.", "The hull is built from a list of measured and predicted phases of these elements, in the same method. Most of those were relaxed by a learned potential and then loosely by DFT, which in a few left the potential's cell as it was.", "In our tests the cohesive energies of 22 transition metals missed by 0.4 eV per atom on average, and a compound carries its elements' errors in proportion.", "The states at the Fermi level are averaged over about 0.1 eV.", "A label such as Pd1 counts that element's sites, in the structure's order.", "The formation energy is relative to ferromagnetic fcc Co (lower in r²SCAN than its usual form), fcc Pd (ferromagnetic in r²SCAN, unlike the real metal; the moments lower that metal by about 10 meV per Pd atom) and fcc Cu.", "Our list of phases has no other structure of this formula, so none was compared.", "r²SCAN puts the magnetic metals Cr, Fe and Co too low in energy beside many of their compounds, so one that has been made can seem unstable, most of all where that element is among its competing phases. In our tests, the formation energies of CoSb, Co₂P, Zr₂Co, HfCo₂, FeGe, FeSi and Cr₃Si lay about 0.1 to 0.2 eV per atom above measured ones, but those of Pt's alloys with Cr or Fe (CrPt₃, FePt, FePt₃ and Fe₃Pt) lay about as far below.", "r²SCAN can give a metal moments that are too large, or that the real one lacks, and can choose the wrong order."], "caution": "Some of these results are doubtful; see the notes after them.", "values": {"formation_energy_eV_per_atom": -0.052, "energy_above_hull_meV_per_atom": 32, "cohesive_energy_eV_per_atom": 4.15, "band_gap_eV": 0.0, "states_at_fermi_level_per_eV_per_atom": 0.46, "unenhanced_sommerfeld_coefficient_mJ_per_K2_per_mol_of_atoms": 1.08, "density_g_per_cm3": 10.76, "volume_Å3_per_atom": 13.7, "magnetic_order": "antiferromagnetic", "kind_of_order_is_decided_in_this_method": false, "net_moment_μB_per_formula_unit": 0.0, "dimensions_of_bonding": 3, "is_polar": false, "nearest_neighbours_Å": {"Co–Pd": 2.55, "Pd–Cu": 2.56, "Pd–Pd": 2.69}, "neighbours": {"Co": "8 Pd at 2.55 to 2.65 Å, 2 Co at 2.77 Å and 2 Cu at 2.80 and 2.83 Å [anticuboctahedron]", "Pd1": "7 Cu at 2.63 to 2.69 Å and 5 Pd at 2.69 to 2.74 Å [anticuboctahedron]", "Pd2": "1 Co at 2.57 Å, 4 Cu (1 at 2.61, 2 at 2.68 and 1 at 2.73 Å) and 7 Pd at 2.69 to 2.80 Å [anticuboctahedron]", "Pd3": "5 Cu at 2.61 to 2.67 Å, 1 Co at 2.61 Å and 6 Pd (2 at 2.70, 1 at 2.73 and 3 at 2.80 Å) [anticuboctahedron]", "Pd4": "8 Pd at 2.69 to 2.77 Å and 4 Cu (1 at 2.70, 1 at 2.71 and 2 at 2.73 Å) [anticuboctahedron]", "Pd5 and Pd6": "4 Cu at 2.56 to 2.79 Å, 3 Co at 2.55 to 2.65 Å and 5 Pd at 2.70 to 2.80 Å [anticuboctahedron]", "Cu1": "9 Pd at 2.57 to 2.72 Å, 2 Cu at 2.74 Å and 1 Co at 2.80 Å [anticuboctahedron]", "Cu2": "11 Pd at 2.67 to 2.79 Å and 1 Cu at 2.67 Å [anticuboctahedron]", "Cu3": "8 Pd at 2.56 to 2.67 Å, 3 Cu (1 at 2.67 and 2 at 2.74 Å) and 1 Co at 2.83 Å [anticuboctahedron]"}, "lowest_mixture_of_other_formulas": [{"formula": "PdCu", "space_group": "Pm-3m", "share_of_atoms": 0.6, "formation_energy_eV_per_atom": -0.124, "structure_is_from": "the Materials Project"}, {"formula": "CoPd2", "space_group": "I4/mmm", "share_of_atoms": 0.25, "formation_energy_eV_per_atom": -0.025, "structure_is_from": "Alexandria"}, {"formula": "CoPd8", "space_group": "I4/mmm", "share_of_atoms": 0.15, "formation_energy_eV_per_atom": -0.021, "structure_is_from": "OQMD"}], "energy_above_that_mixture_meV_per_atom": 32}, "structure": {"cell": {"a": 7.133, "b": 4.398, "c": 9.389, "beta": 111.54}, "sites": [["Co", "2e", 0.1115, 0.25, 0.0732], ["Pd", "2e", 0.1069, 0.25, 0.5734], ["Pd", "2e", 0.292, 0.25, 0.3654], ["Pd", "2e", 0.5049, 0.25, 0.1672], ["Pd", "2e", 0.5118, 0.25, 0.6702], ["Pd", "2e", 0.7258, 0.25, 0.9836], ["Pd", "2e", 0.9295, 0.25, 0.7832], ["Cu", "2e", 0.3162, 0.25, 0.8693], ["Cu", "2e", 0.7034, 0.25, 0.4698], ["Cu", "2e", 0.8989, 0.25, 0.2756]], "relaxed_in": "r²SCAN", "before_relaxation": {"source": "a calculated one from the Alexandria database", "space_group": "P2_1/m", "cell": {"a": 7.211, "b": 4.42, "c": 9.5, "beta": 111.14}, "sites": [["Co", "2e", 0.105, 0.25, 0.0698], ["Pd", "2e", 0.1048, 0.25, 0.5724], ["Pd", "2e", 0.2898, 0.25, 0.3636], ["Pd", "2e", 0.5003, 0.25, 0.165], ["Pd", "2e", 0.5079, 0.25, 0.6673], ["Pd", "2e", 0.7235, 0.25, 0.9813], ["Pd", "2e", 0.9255, 0.25, 0.7823], ["Cu", "2e", 0.3131, 0.25, 0.868], ["Cu", "2e", 0.702, 0.25, 0.4687], ["Cu", "2e", 0.8964, 0.25, 0.2735]]}}, "notes_on_the_results": {"notes": ["The magnetic order is undecided, since the lowest states are too close to rank with confidence."]}, "run_times": {"relaxation_and_ground_state": ["The learned potential PET-OMat, first guess at the structure, which DFT may not use (20 atoms): 8 s on 4 vCPUs (Intel Xeon).", "r²SCAN single point (20 atoms, 36 k-points, spin-polarised): 2.4 min on 4 vCPUs (Intel Xeon).", "r²SCAN single point, 20 runs: from 19 s (20 atoms, 120 k-points, light settings) to 5.7 min (40 atoms, 60 k-points, spin-polarised, light settings) on 16 vCPUs, summing to 37 min.", "r²SCAN relaxation, 3 runs (spin-polarised): from 93 s (20 atoms, 144 k-points, 5 steps) to 5.2 min (40 atoms, 168 k-points, 4 steps) on 16 vCPUs, summing to 8.9 min.", "r²SCAN single point with band energies (40 atoms, 168 k-points, bands at 118 k-points, spin-polarised): 16 min on 16 vCPUs (Intel Xeon).", "Together these used 17 vCPU-hours."]}}